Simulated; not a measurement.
{"formula": "SrTiO3", "space_group": "I4/mcm", "property": "point defect", "of": {"defect": "Li on Sr's site"}, "method": {"name": "HSE06 supercell at one k-point, with the atoms held where r²SCAN left them after a search in PBEsol, and corrected for its size", "program": "VASP 6.6.1, with our DFT code for the band gap and the permittivities, and pydefect 0.10.1 for the correction", "known_error": "Only two deep acceptors' levels were checked, which were 0.06 and 0.13 eV deeper than measured."}, "notes": ["Charges from +1 to −1 were calculated, in a supercell of 60 atoms whose images lie 9.6 Å apart. There, at one mean-value k-point, away from Γ, VASP relaxed eight defect structures with PBEsol, and then, with r²SCAN, the best at each charge that the defect held. A relaxation stops, often at its first step in the second functional, once it is predicted to gain under 4 meV more in the first or 8 meV in the second, and that gain is counted. One that runs out of steps may have up to 50 meV left. The size correction (after Kumagai and Oba) uses a static permittivity taken as over 200. In our DFT code's perturbation theory with r²SCAN a polar vibration is imaginary, at 88i cm⁻¹, so the crystal has no static permittivity of its own, and that vibration is taken as real and very soft.", "In such a compound of Ti, HSE06's gap may be too wide as well as too narrow, and the levels' depths err with it.", "The remaining notes are on the crystal's structure and ground state.", "The gap in r²SCAN is typically 20 to 30% too narrow, by our tests."], "caution": "Some of these results are doubtful; see the notes after them.", "values": {"host_band_gap_eV": 3.39, "stable_charges": [1, -1], "transition_levels": [{"charges": "+1/-1", "above_valence_band_eV": 0.66, "below_conduction_band_eV": 2.73}]}, "structure": {"cell": {"a": 5.518, "c": 7.827}, "sites": [["Sr", "4b", 0, 0.5, 0.25], ["Ti", "4c", 0, 0, 0], ["O", "4a", 0, 0, 0.25], ["O", "8h", 0.2333, 0.7333, 0]], "relaxed_in": "r²SCAN", "starting_structure": "a calculated one from the Materials Project"}, "ground_state": {"method": "r²SCAN", "program": "our DFT code", "energy_above_hull_meV_per_atom": 0, "magnetic_order": "none"}, "notes_on_the_results": {"notes": ["By its imaginary polar vibration the perfect crystal would distort at 0 K, and these numbers are for the undistorted form.", "VASP then ran HSE06 on three of the defect's structures and on the perfect cell, with the atoms held. Those are the states that were stable in r²SCAN or might become so, and the hybrid hasn't tested any other charge. The valence-band top is the perfect cell's highest level, moved by r²SCAN's step from its k-point to the true top, and the gap of 3.4 eV is HSE06's by our DFT code.", "As the Fermi level rises through the gap, the defect's charge goes from +1 to −1. (+1/−1) lies 0.66 eV above the valence-band top and 2.73 eV below the conduction-band bottom. It takes more than one electron at once (negative U), and there the charge 0 lies 0.44 eV higher.", "Counting from the valence-band top, the study from r²SCAN's energies, in the same gap, has (+1/−1) at 0.52 eV.", "At a charge of −1, it has 6 O at 2.06 to 2.83 Å, where Sr had 12 O at 2.67 to 2.86 Å (of which 6 O are now 3.09 to 3.59 Å away), and lies 0.9 Å off the site. At a charge of +1, it has 7 O at 2.01 to 2.89 Å, where Sr had 12 O at 2.67 to 2.86 Å (of which 5 O are now 3.01 to 3.57 Å away), and lies 0.7 Å off the site, and one O atom has moved 1.4 Å off its site.", "At a charge of +1, HSE06 leaves a force of 0.8 eV/Å, net of any in the perfect cell, on an atom, so that state might gain up to some tenths of an eV by relaxing.", "Places off the site weren't searched at a charge of −1, and so small an ion may lie lower at one. This Li has no valence electron left to give once the defect's charge is −1, so at +1 the further holes are on the host's atoms, some of which may have formed a new bond. Only the nearest neighbours are listed, so longer bonds may be left out."]}, "run_times": {"this_property": ["Our DFT code, r²SCAN single point, 2 runs (10 atoms): 5 s (75 k-points) and 8 s (7×7×7 k-mesh) on 4 vCPUs (AMD EPYC).", "Our DFT code, HSE06 single point with band energies (10 atoms, 75 k-points, bands at 3 k-points): 20 s on 16 vCPUs (AMD EPYC).", "Our DFT code, r²SCAN single point with band energies (10 atoms, 6×6×6 k-mesh, bands at 4 k-points): 7 s on 4 vCPUs (AMD EPYC).", "Our DFT code, r²SCAN DFPT Γ-point phonons, permittivity and Born charges with their ground state (10 atoms, 5×5×5 k-mesh, further k-points of its own for the field's response): 16 s on 16 vCPUs (AMD EPYC).", "pydefect, finite-size charge corrections, 18 runs: 2 to 3 s each on 4 vCPUs (AMD EPYC), summing to 44 s.", "Its runs, timed or not, include those on the perfect crystal, and the semilocal search for the defect's structures."]}}